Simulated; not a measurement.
{"formula": "SrAgSi", "space_group": "P-6m2", "property": "orbital make-up of the electronic states", "method": {"name": "r²SCAN, with Löwdin's projections of the states", "program": "our DFT code", "known_error": "In our tests on 61 crystals, our DFT code and VASP agreed within 0.05 eV on a centre and 1 point on a share nine times in ten, but another choice of orbitals often changes a share by 10 to 60% of itself, and typically moves a centre by 0.1 eV, or by 0.3 for an early metal's d and 0.7 for a metal's p."}, "notes": ["Our DFT code projects the states on free atoms' orbitals, made orthogonal by Löwdin's method, and our own script averages over energy, so counts and shares are approximate.", "A shell's centre is the mean energy of the middle 80% of its filled states, over all its element's atoms, and its marks are the means around their 10% and 90% points. Its count includes its share of the bonds, so a formally empty shell has one too.", "Energies are from the Fermi level, and states are counted down to −12 eV, or −17 for Si 3p. A shell may have gaps between its marks, so its centre is a mean and needn't be a level. Weight in a distant band can pull a mark far out, and the centre too.", "Densities of states are of both spins, and are converged to about 5%, except beside narrow peaks and in dips. Those at the Fermi level are averaged over about 0.1 eV, so beside a steep edge they take in its tail.", "The rest of the states lies in shells that aren't named, such as most elements' outer s, or in no orbital, as between the atoms. Most metals' empty p shells aren't projected on, so their neighbours' counts and shares take in part of that weight.", "The empty d shell of Sr is projected on for the shares, and not for the counts.", "The d shell of Sr is wide enough to take in part of the neighbours' states, so its weight at the Fermi level can be too high."], "values": {"filled_shells": {"Ag 4d": {"electrons_per_atom": 9.8, "centre_eV": -5.18, "lower_mark_eV": -5.8, "upper_mark_eV": -4.4}, "Si 3p": {"electrons_per_atom": 3.7, "centre_eV": -1.66, "lower_mark_eV": -4.9, "upper_mark_eV": -0.3}}, "states_at_the_fermi_level_per_eV_per_atom": 0.58, "mean_states_per_eV_per_atom_in_ranges_from_the_fermi_level": {"−1.5 to 0 eV": 0.63, "−0.3 to 0 eV": 0.62, "0 to 0.3 eV": 0.49, "0 to 1.5 eV": 0.36}, "shares_at_the_fermi_level_percent": {"Si 3p": 61, "Sr 4d": 25, "Ag 4d": 6, "the rest": 8}, "states_at_the_fermi_level_per_eV_per_atom_of_its_element": {"Sr 4d": 0.43, "Ag 4d": 0.11, "Si 3p": 1.06}}, "structure": {"cell": {"a": 4.376, "c": 4.541}, "sites": [["Sr", "1a", 0, 0, 0], ["Ag", "1d", "1/3", "2/3", 0.5], ["Si", "1f", "2/3", "1/3", 0.5]], "relaxed_in": "r²SCAN", "starting_structure": "a calculated one from the Alexandria database"}, "ground_state": {"method": "r²SCAN", "program": "our DFT code", "energy_above_hull_meV_per_atom": 97, "magnetic_order": "none"}, "notes_on_the_results": {"notes": ["Within 1.5 eV of the Fermi level the density of states, per eV and atom and averaged over about 0.1 eV, is highest (0.79) at −0.75 eV. It stays above half of that from −1.63 to +0.23 eV, which reaches beyond those 1.5 eV. Within 1.5 eV of the Fermi level it is lowest (0.29) at +0.45 eV."]}, "run_times": {"this_property": ["Our DFT code, r²SCAN single point with density of states, 2 runs (3 atoms, 648 k-points, 4,335-point k-mesh for the density of states): 33 to 36 s each on 4 vCPUs (Intel Xeon).", "Of these, the runs added for the analysis of the shells (methods run: r²SCAN) used 2.4 vCPU-minutes.", "Of these, the runs added for the analysis of the Fermi level (methods run: r²SCAN) used 2.2 vCPU-minutes.", "A calculation may also rest on runs that weren't added for it."]}}